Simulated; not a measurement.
{"formula": "CaMg4Sn5", "space_group": "P4/mmm", "property": "relaxed structure and formation energy", "method": {"name": "r²SCAN", "program": "dft", "known_error": "On alloys and other crystals with few anions or none in our tests, it missed measured formation enthalpies by 0.05 eV per atom and volumes by 1.5% on average. Its competing phases and elements may have used any of our builds. Put on one zero, their energies agreed within 0.13 meV per atom in nine of ten, but about one magnetic run in fifty ended in another state."}, "notes": ["A learned potential took the relaxation's first steps, and DFT finished it. No distortion of lower symmetry was looked for, except any that an order of spins or orbitals brings, so the crystal may be unstable against one.", "The values with spin–orbit coupling rest on a further run, with no atom moved. All the others leave it out.", "The hull is built from a list of measured and predicted phases of these elements, in the same method. Most of those were relaxed by a learned potential and then loosely by DFT, which in a few left the potential's cell as it was.", "The states at the Fermi level are averaged over about 0.1 eV.", "A label such as Mg1 counts that element's sites, in the structure's order.", "The formation energy is relative to fcc Ca, hcp Mg and grey Sn.", "Our list of phases has no other structure of this formula, so none was compared.", "r²SCAN puts grey tin, the reference for Sn, about 0.1 eV per atom too far below white tin, the metal (against the real difference in Mehl et al., arXiv:2010.07168). So a metal's formation energy can be about 0.1 eV too high for each Sn atom, as our fit to measured intermetallics also finds, with a wide scatter. That changes its energy above the hull only where elemental Sn is a competing phase."], "caution": "Some of these results are doubtful; see the notes after them.", "structure": {"cell": {"a": 3.81, "c": 17.014}, "sites": [["Ca", "1a", 0, 0, 0], ["Mg", "2g", 0, 0, 0.2117], ["Mg", "2g", 0, 0, 0.4027], ["Sn", "1d", 0.5, 0.5, 0.5], ["Sn", "2h", 0.5, 0.5, 0.1197], ["Sn", "2h", 0.5, 0.5, 0.3068]], "relaxed_in": "r²SCAN", "before_relaxation": {"source": "a calculated one from the Alexandria database", "space_group": "P4/mmm", "cell": {"a": 3.77, "c": 17.66}, "sites": [["Ca", "1a", 0, 0, 0], ["Mg", "2g", 0, 0, 0.21], ["Mg", "2g", 0, 0, 0.4019], ["Sn", "1d", 0.5, 0.5, 0.5], ["Sn", "2h", 0.5, 0.5, 0.1188], ["Sn", "2h", 0.5, 0.5, 0.305]]}}, "values": {"formation_energy_eV_per_atom": -0.165, "energy_above_hull_meV_per_atom": 156, "cohesive_energy_eV_per_atom": 2.69, "band_gap_eV": 0.0, "states_at_fermi_level_per_eV_per_atom": 0.45, "unenhanced_sommerfeld_coefficient_mJ_per_K2_per_mol_of_atoms": 1.06, "density_g_per_cm3": 4.91, "volume_Å3_per_atom": 24.69, "magnetic_order": "none", "formation_energy_with_spin_orbit_eV_per_atom": -0.164, "band_gap_with_spin_orbit_eV": 0.0, "states_at_fermi_level_with_spin_orbit_per_eV_per_atom": 0.45, "dimensions_of_bonding": 3, "is_polar": false, "nearest_neighbours_Å": {"Mg–Sn": 3.12, "Ca–Sn": 3.38}, "neighbours": {"Ca": "8 Sn at 3.38 Å, 2 Mg at 3.60 Å and 4 Ca at 3.81 Å", "Mg1": "8 Sn (4 at 3.12 and 4 at 3.14 Å), 1 Mg at 3.25 Å and 1 Ca at 3.60 Å", "Mg2": "8 Sn (4 at 3.15 and 4 at 3.16 Å) and 2 Mg at 3.25 and 3.31 Å", "Sn1": "8 Mg at 3.16 Å and 2 Sn at 3.29 Å", "Sn2": "4 Mg at 3.12 Å, 1 Sn at 3.18 Å and 4 Ca at 3.38 Å", "Sn3": "8 Mg (4 at 3.14 and 4 at 3.15 Å) and 2 Sn at 3.18 and 3.29 Å"}, "lowest_mixture_of_other_formulas": [{"formula": "Mg2Sn", "space_group": "Fm-3m", "share_of_atoms": 0.6, "formation_energy_eV_per_atom": -0.26, "structure_is_from": "the Materials Project"}, {"formula": "CaSn2", "space_group": "R-3m", "share_of_atoms": 0.3, "formation_energy_eV_per_atom": -0.548, "structure_is_by_analogy": true}, {"formula": "Sn", "share_of_atoms": 0.1}], "energy_above_that_mixture_meV_per_atom": 156}, "notes_on_the_results": {"notes": ["In a separate calculation of its elastic constants at 0 K, a strain lowered the structure's energy, so it came out mechanically unstable. These values are for it undistorted.", "No lower state came from starting with parallel or opposed spins."]}, "run_times": {"relaxation_and_ground_state": ["The learned potential PET-MAD, first guess at the structure, which DFT may not use (10 atoms): 13 s on 4 vCPUs (AMD EPYC).", "r²SCAN single point, 9 runs (10 atoms): from 8 s (128 k-points, light settings) to 21 s (128 k-points, spin-polarised, light settings) on 4 vCPUs, summing to 2.5 min.", "r²SCAN single point, 2 runs (20 atoms, 81 k-points, spin-polarised, light settings): 7 to 8 s each on 16 vCPUs (AMD EPYC).", "r²SCAN relaxation (10 atoms, 196 k-points, 5 steps): 8 s on 16 vCPUs (AMD EPYC).", "r²SCAN single point with band energies (10 atoms, 200 k-points, bands at 111 k-points): 10 s on 16 vCPUs (AMD EPYC).", "r²SCAN single point with density of states (10 atoms, 98 k-points, 784-point k-mesh for the density of states): 31 s on 4 vCPUs (Intel Xeon).", "r²SCAN+SOC single point with density of states (10 atoms, 98 k-points, 784-point k-mesh for the density of states): 21 s on 16 vCPUs (AMD EPYC).", "Together these used 27 vCPU-minutes."]}}